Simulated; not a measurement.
{"formula": "K3NaCr2O8", "space_group": "C2/c", "property": "spin–orbit splittings at the band edges", "method": {"name": "r²SCAN with spin–orbit coupling", "program": "dft", "known_error": "In our tests on 11 semiconductors with no atom heavier than tellurium, r²SCAN's split-off energies were typically 5% under the measured ones (in Carrier and Wei, arXiv:cond-mat/0403409), while its gaps are usually too narrow, and its spin splittings have had only one test against measurement (Sakano et al., arXiv:1205.3005)."}, "notes": ["The bands, and so the gap, were made self-consistent with spin–orbit coupling, with no atom moved.", "The crystal has an inversion, which with time reversal keeps every level twofold, so no band's spins are split.", "Coordinates of k are in the reciprocal axes of the conventional cell.", "The remaining notes are on the crystal's structure and ground state.", "In a chromate or an alkali metal's vanadate, the gap in r²SCAN can be too wide, as four were by 15 to 23% in our tests."], "values": {"r²SCAN_gap_without_the_coupling_eV": 3.29, "r²SCAN_gap_with_the_coupling_eV": 3.28, "valence_top_at": "Γ", "conduction_bottom_at": "zone-boundary point k = (0.5, 0.5, 0.5)", "valence_spin_splitting_meV": 0, "valence_spin_splitting_coefficient_α_eV_Å": 0, "conduction_spin_splitting_meV": 0, "conduction_spin_splitting_coefficient_α_eV_Å": 0}, "structure": {"cell": {"a": 10.059, "b": 5.83, "c": 14.971, "beta": 89.75}, "sites": [["K", "4e", 0, 0.0564, 0.25], ["K", "8f", 0.172, 0.4796, 0.5858], ["Na", "4a", 0, 0, 0], ["Cr", "8f", 0.1625, 0.4832, 0.8644], ["O", "8f", 0.0829, 0.2416, 0.8836], ["O", "8f", 0.0826, 0.306, 0.4149], ["O", "8f", 0.1718, 0.4613, 0.2583], ["O", "8f", 0.1876, 0.0336, 0.092]], "relaxed_in": "r²SCAN", "starting_structure": "a measured one from the Crystallography Open Database"}, "ground_state": {"method": "r²SCAN", "program": "dft", "energy_above_hull_meV_per_atom": 0, "magnetic_order": "none"}, "notes_on_the_results": {"notes": ["Without the coupling, neither edge is a threefold level that lies clear of the other bands, so no split-off energy is given."]}, "run_times": {"this_property": ["r²SCAN+SOC single point with band energies (28 atoms, 24 k-points, with a search for the band edges over many further k-points): 22 s on 16 vCPUs (AMD EPYC)."]}}